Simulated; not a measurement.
{"formula": "BaTiF6", "space_group": "R-3m", "property": "point defect", "of": {"defect": "Y on Ba's site"}, "method": {"name": "HSE06 supercell at one k-point, with the atoms held where r²SCAN left them after a search in PBEsol, and corrected for its size", "program": "VASP 6.6.1, with our DFT code for the band gap and the permittivities, and pydefect 0.10.1 for the correction", "known_error": "Twenty donors' levels were 0.13 eV from measured ones on average, but the eight deeper than 0.1 eV were 0.3 off and the worst 1.2."}, "notes": ["Charges from +1 to −1 were calculated, in a supercell of 64 atoms whose images lie 9.8 Å apart. There, at one mean-value k-point, away from Γ, VASP relaxed ten defect structures with PBEsol, and then, with r²SCAN, the best at each charge that the defect held. A relaxation stops, often at its first step in the second functional, once it is predicted to gain under 4 meV more in the first or 8 meV in the second, and that gain is counted. One that runs out of steps may have up to 50 meV left. The size correction (after Kumagai and Oba) uses a static permittivity of 9.7 to 12.2 by axis.", "Only the nearest neighbours are listed, so longer bonds may be left out.", "The remaining notes are on the crystal's structure and ground state.", "The gap of a halide in r²SCAN is typically 25 to 35% too narrow, by our tests."], "caution": "Some of these results are doubtful; see the notes after them.", "structure": {"cell": {"a": 7.408, "c": 7.224}, "sites": [["Ba", "3a", 0, 0, 0], ["Ti", "3b", 0, 0, 0.5], ["F", "18h", 0.1163, 0.8837, 0.6562]], "relaxed_in": "r²SCAN", "starting_structure": "a calculated one from the Materials Project"}, "values": {"host_band_gap_eV": 6.71, "stable_charges": [1, 0], "further_charges_may_be_stable": true, "transition_levels": [{"charges": "+1/0", "above_valence_band_eV": 5.35, "below_conduction_band_eV": 1.36}]}, "ground_state": {"method": "r²SCAN", "program": "our DFT code", "energy_above_hull_meV_per_atom": 0, "magnetic_order": "none"}, "notes_on_the_results": {"notes": ["VASP then ran HSE06 on two of the defect's structures and on the perfect cell, with the atoms held. Those are the states that were stable in r²SCAN or might become so, and the hybrid hasn't tested any other charge. The valence-band top is the perfect cell's highest level, moved by r²SCAN's step from its k-point to the true top, and the gap of 6.7 eV is HSE06's by our DFT code.", "As the Fermi level rises through the gap, the defect's charge goes from +1 to 0. (+1/0) lies 5.35 eV above the valence-band top and 1.36 eV below the conduction-band bottom. No negative state was found to be stable in the gap (but no starting structure put a second electron into the first one's distortion).", "Counting from the valence-band top, the study from r²SCAN's energies, in the same gap, has (+1/0) at 4.50 eV. That study's energy at a charge of 0 isn't plain r²SCAN's, whose self-interaction tends to spread a carrier. The trapped electron's energy is taken from its orbital, as calculated in the same structure without that carrier.", "At a charge of +1, it has 9 F at 2.22 to 2.97 Å, where Ba had 12 F at 2.79 to 2.90 Å (of which 3 F are now 3.10 to 3.38 Å away), and lies 0.5 Å off the site. At a charge of 0, with one unpaired electron and 95% of the atoms' spin on one Ti, it has 8 F at 2.23 to 2.53 Å, where Ba had 12 F at 2.79 to 2.90 Å (of which 4 F are now 3.03 to 3.64 Å away), and lies 0.5 Å off the site, and one F atom has moved 0.9 Å towards the defect's site.", "With self-interaction taken out, the study in r²SCAN traps an electron 2.21 eV from the conduction-band bottom, at a charge of 0. Methods can differ by half an eV or more on such a carrier, even on one structure.", "At a charge of −1 the extra electrons spread widely from each of the search's usual starting structures that settled in PBEsol, whose conduction band lies too low. So four distorted starting structures were relaxed again at a k-point where that band lies 0.07 eV higher. None gave a settled structure with those electrons localised in the gap. A DX centre isn't ruled out.", "HSE06 often makes so wide a gap too narrow, by a few tenths of an eV or, in the widest, by over 2 eV, so levels may lie further from one edge or both than is given, and one just inside the true gap may be missed."]}, "run_times": {"this_property": ["Our DFT code, r²SCAN single point (8 atoms, 100 k-points): 6 s on 4 vCPUs (AMD EPYC).", "Our DFT code, HSE06 single point with band energies (8 atoms, 54 k-points, bands at 1 k-point): 15 s on 16 vCPUs (AMD EPYC).", "Our DFT code, r²SCAN single point with band energies (8 atoms, 160 k-points, bands at 4 k-points): 6 s on 4 vCPUs (AMD EPYC).", "Our DFT code, r²SCAN DFPT Γ-point phonons, permittivity and Born charges with their ground state (8 atoms, 100 k-points, further k-points of its own for the field's response): 16 s on 16 vCPUs (AMD EPYC).", "pydefect, finite-size charge corrections, 15 runs: 2 to 3 s each on 4 vCPUs, summing to 37 s.", "Its runs, timed or not, include those on the perfect crystal, and the semilocal search for the defect's structures."]}}